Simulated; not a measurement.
{"formula": "Sr3MgRu2O9", "space_group": "P-3m1", "property": "altermagnetism and spin splitting", "method": {"name": "r²SCAN", "program": "dft", "known_error": "Its classing of a given order agreed with a second analysis for all 137 antiferromagnets in our tests, so it is as sure as the calculated order and structure."}, "notes": ["The remaining notes are on the crystal's structure and ground state.", "r²SCAN can choose the wrong magnetic order, or give one to a crystal that really has none."], "caution": "The crystal's structure or ground state is in some doubt; see the notes after the results.", "values": {"is_altermagnet": false, "largest_spin_moment_within_a_sphere_μB": 1.39}, "structure": {"cell": {"a": 5.562, "c": 6.815}, "sites": [["Sr", "1a", 0, 0, 0], ["Sr", "2d", "1/3", "2/3", 0.3371], ["Mg", "1b", 0, 0, 0.5], ["Ru", "2d", "1/3", "2/3", 0.8288], ["O", "3e", 0.5, 0, 0], ["O", "6i", 0.1713, 0.8287, 0.6727]], "relaxed_in": "r²SCAN", "starting_structure": "a calculated one from the Alexandria database"}, "ground_state": {"method": "r²SCAN", "program": "dft", "energy_above_hull_meV_per_atom": 0, "magnetic_order": "antiferromagnetic"}, "notes_on_the_results": {"notes": ["In the calculated order, spins are opposed in all of the Ru–Ru pairs at 3.97 Å and in all at 5.51 Å. The real crystal's pattern can be another.", "It isn't an altermagnet, since an inversion takes one spin's atoms to the other's, which makes the two spins' bands the same at every k-point. None of the orders that were searched is one.", "The remaining notes are on the crystal's structure and ground state.", "Without a U, the gap in r²SCAN of a compound with moments on an open d shell can be several times too narrow.", "The ground state leaves out spin–orbit coupling, which is strong on Ru, and can change or remove the moments, and with them the order and any gap."]}}